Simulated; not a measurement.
{"formula": "LaPtSb", "space_group": "P6_3/mmc", "property": "orbital make-up of the electronic states", "method": {"name": "r²SCAN+rVV10, with Löwdin's projections of the states", "program": "our DFT code", "known_error": "In our tests on 61 crystals, our DFT code and VASP agreed within 0.05 eV on a centre and 1 point on a share nine times in ten, but another choice of orbitals often changes a share by 10 to 60% of itself, and typically moves a centre by 0.1 eV, or by 0.3 for an early metal's d and 0.7 for a metal's p."}, "notes": ["Our DFT code projects the states on free atoms' orbitals, made orthogonal by Löwdin's method, and our own script averages over energy, so counts and shares are approximate.", "A shell's centre is the mean energy of the middle 80% of its filled states, over all its element's atoms, and its marks are the means around their 10% and 90% points. Its count includes its share of the bonds, so a formally empty shell has one too.", "Energies are from the Fermi level, and states are counted down to −12 eV, or −17 for La 5d, Sb 5s and Sb 5p. A shell may have gaps between its marks, so its centre is a mean and needn't be a level. Weight in a distant band can pull a mark far out, and the centre too.", "Densities of states are of both spins, and are converged to about 5%, except beside narrow peaks and in dips. Those at the Fermi level are averaged over about 0.1 eV, so beside a steep edge they take in its tail.", "The rest of the states lies in shells that aren't named, such as most elements' outer s, or in no orbital, as between the atoms. Most metals' empty p shells aren't projected on, so their neighbours' counts and shares take in part of that weight.", "The d shell of La is wide enough to take in part of the neighbours' states, so its weight in the filled states and at the Fermi level can be too high.", "The f shell of La is empty in the free atom, so its count is mixed in from other states, and its weight in the filled states and at the Fermi level depends much on the projection.", "These states are calculated without spin–orbit coupling, which would split Pt 5d and Sb 5p."], "structure": {"cell": {"a": 4.573, "c": 8.338}, "sites": [["La", "2a", 0, 0, 0], ["Pt", "2c", "1/3", "2/3", 0.25], ["Sb", "2d", "1/3", "2/3", 0.75]], "relaxed_in": "r²SCAN+rVV10", "starting_structure": "a calculated one, made by putting other elements into a structure from the Materials Project or the Crystallography Open Database and relaxing it with the learned potential PET-OMat"}, "values": {"filled_shells": {"La 5d": {"electrons_per_atom": 2.0, "centre_eV": -3.08, "lower_mark_eV": null, "upper_mark_eV": -0.9}, "La 4f": {"electrons_per_atom": 0.2, "centre_eV": -2.13, "lower_mark_eV": -4.9, "upper_mark_eV": -0.6}, "Pt 5d": {"electrons_per_atom": 9.1, "centre_eV": -3.55, "lower_mark_eV": -5.1, "upper_mark_eV": -1.9}, "Sb 5s": {"electrons_per_atom": 1.5, "centre_eV": -10.26, "lower_mark_eV": -10.8, "upper_mark_eV": -6.1}, "Sb 5p": {"electrons_per_atom": 3.6, "centre_eV": -3.41, "lower_mark_eV": -5.8, "upper_mark_eV": -1.0}}, "states_at_the_fermi_level_per_eV_per_atom": 0.26, "mean_states_per_eV_per_atom_in_ranges_from_the_fermi_level": {"−1.5 to 0 eV": 0.51, "−0.3 to 0 eV": 0.11, "0 to 0.3 eV": 0.6, "0 to 1.5 eV": 0.51}, "shares_at_the_fermi_level_percent": {"La 5d": 61, "Sb 5p": 11, "Pt 5d": 7, "La 4f": 5, "Sb 5s": 1, "the rest": 16}, "states_at_the_fermi_level_per_eV_per_atom_of_its_element": {"La 5d": 0.47, "La 4f": 0.036, "Pt 5d": 0.054, "Sb 5s": 0.005, "Sb 5p": 0.082}}, "ground_state": {"method": "r²SCAN+rVV10", "program": "our DFT code", "energy_above_hull_meV_per_atom": 0, "magnetic_order": "none"}, "notes_on_the_results": {"notes": ["Part of La 5d lies far down, among the s bands, which pull its lower mark down to −7.8 eV, so that isn't given as a value.", "Within 1.5 eV of the Fermi level the density of states, per eV and atom and averaged over about 0.1 eV, is highest (1.16) at −1.10 eV. It stays above half of that from −1.78 to −0.83 eV, which reaches beyond those 1.5 eV. Within 1.5 eV of the Fermi level it is lowest (0.085) at −0.20 eV."]}, "run_times": {"this_property": ["Our DFT code, r²SCAN+rVV10 single point with density of states (6 atoms, 405 k-points, 2,312-point k-mesh for the density of states): 13 s on 16 vCPUs (AMD EPYC)."]}}